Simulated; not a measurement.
{"formula": "LiGeSbTe3", "space_group": "P3m1", "property": "band gap", "method": {"name": "HSE06, without phonons or spin–orbit coupling, but for the values that name the coupling", "program": "dft", "known_error": "In our tests on 150 semiconductors to which it gave 1 to 4 eV, HSE06 missed the measured gap by 0.3 eV on average, and was up to about 1 eV too narrow in ionic ones."}, "notes": ["HSE06's band edges were sought on its k-mesh, at points where the ground state's bands lie at or near their edges, and where its own levels pointed to a narrower gap. So a place that symmetry doesn't fix is usually taken from those bands, and is only rough.", "The change that spin–orbit coupling makes to the gap is from HSE06 made self-consistent with it.", "The gap with the coupling is the one to compare with measurement.", "In our tests on 16 gaps under 4 eV, HSE06 with the coupling was 0.2 eV narrower than measured on average, and it can be 1 eV narrower in an ionic crystal.", "Coordinates of k are in the reciprocal axes of the conventional cell."], "values": {"band_gap_eV": 1.07, "gap_type": "indirect", "valence_top_at": "near k = (0.15, 0, 0.33)", "conduction_bottom_at": "near k = (0.07, 0, 0.38)", "least_direct_gap_eV": 1.19, "least_direct_gap_at": "Γ", "band_gap_with_spin_orbit_eV": 0.64, "least_direct_gap_with_spin_orbit_eV": 0.74}, "structure": {"cell": {"a": 4.252, "c": 10.596}, "sites": [["Li", "1a", 0, 0, 0], ["Ge", "1b", "1/3", "2/3", 0.3136], ["Sb", "1c", "2/3", "1/3", 0.6677], ["Te", "1a", 0, 0, 0.4973], ["Te", "1b", "1/3", "2/3", 0.8433], ["Te", "1c", "2/3", "1/3", 0.1713]], "relaxed_in": "r²SCAN+rVV10", "starting_structure": "a calculated one from the Materials Project"}, "ground_state": {"method": "r²SCAN+rVV10", "program": "dft", "energy_above_hull_meV_per_atom": 34, "band_gap_eV": 0.85, "band_gap_with_spin_orbit_eV": 0.49, "magnetic_order": "none"}, "notes_on_the_results": {"notes": ["At their nearest, the two edges' k-points lie 0.15 Å⁻¹ apart."]}, "run_times": {"this_property": ["HSE06 single point with band energies, 2 runs (6 atoms): 16 s (36 k-points, bands at 4 k-points) and 47 s (144 k-points, bands at 10 k-points) on 16 vCPUs (AMD EPYC).", "HSE06+SOC single point with band energies (6 atoms, 36 k-points, bands at 4 k-points): 1.9 min on 16 vCPUs (AMD EPYC).", "Together these used 47 vCPU-minutes."]}}